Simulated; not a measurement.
{"formula": "CaB4O7", "space_group": "Pmn2_1", "property": "Seebeck coefficient against doping and temperature", "of": {"carriers": "electrons"}, "method": {"name": "Boltzmann equation at a constant relaxation time, on HSE06's bands with spin–orbit coupling, as our own script fitted them to its levels and r²SCAN's", "program": "The DFT code and BoltzTraP2 26.3.1", "known_error": "In our only tests with gaps over 1 eV in r²SCAN, on three oxides and TiCoSb, whose gaps reach 2.2 eV, it fell short of all 14 measured coefficients, typically by a third. Our checks add no k-points between the lines that a note describes, so a value can occasionally be off by several times what they show, above all where many bands cross near an edge, as in a supercell."}, "notes": ["Each mass is that of one parabolic band with as many electrons and the same conductivity or Seebeck coefficient.", "The values without an axis are for grains of all orientations side by side.", "While one sign of carrier conducts, the coefficient depends on how the relaxation time changes with energy, and not on its length. The second set of values has scattering in proportion to the density of states, which in doped crystals missed measurements by more, nearly always falling short, and sometimes had the wrong sign.", "The highest power factor is sought among the dopings of 10¹⁷ to 10²¹ per cm³ that give the coefficient the carriers' own sign, and leave the Fermi level within 0.5 eV of the gap.", "Doping only moves the Fermi level in the static crystal's bands, which is crude at 10²¹ per cm³. Phonon drag and polarons are left out, and whether the crystal can be so doped or so heated isn't calculated.", "The remaining notes are on the crystal's structure and ground state.", "A real form can lie above another if it is made at high pressure or temperature. DFT can also misrank two forms, as r²SCAN puts rutile above anatase, and hcp Co above bcc.", "The gap in r²SCAN is typically 20 to 30% too narrow, by our tests."], "caution": "The crystal's structure or ground state is in some doubt; see the notes after the results.", "structure": {"cell": {"a": 10.583, "b": 4.367, "c": 4.192}, "sites": [["Ca", "2a", 0, 0.1955, 0], ["B", "4b", 0.1206, 0.6731, 0.4933], ["B", "4b", 0.2493, 0.8218, 0.0164], ["O", "2a", 0, 0.7831, 0.6033], ["O", "4b", 0.1336, 0.7229, 0.1529], ["O", "4b", 0.1378, 0.3522, 0.5704], ["O", "4b", 0.2251, 0.8629, 0.6571]], "relaxed_in": "r²SCAN", "starting_structure": "a calculated one from the Materials Project"}, "values": {"net_doping_per_cm3": [1e+18, 1e+19, 1e+20, 1e+21], "seebeck_coefficient_microvolt_per_K": {"300 K": [-570, -372, -186, -57], "600 K": [-667, -469, -275, -110], "900 K": [-726, -527, -331, -152]}, "seebeck_coefficient_with_scattering_by_density_of_states_microvolt_per_K": {"300 K": [-514, -318, -134, -12], "600 K": [-601, -403, -210, -42], "900 K": [-655, -457, -261, -79]}, "seebeck_coefficient_by_axis_microvolt_per_K": {"a": {"300 K": [-572, -375, -189, null], "600 K": [-666, -468, -273, -103], "900 K": [-722, -523, -327, -146]}, "b": {"300 K": [-569, -372, -186, -63], "600 K": [-669, -471, -278, -114], "900 K": [-727, -529, -333, -152]}, "c": {"300 K": [-567, -369, -183, -58], "600 K": [-666, -468, -275, -117], "900 K": [-730, -532, -336, -160]}}, "conductivity_over_relaxation_time_1e18_per_ohm_m_s": {"300 K": [0.015, 0.15, 1.5, 11], "600 K": [0.013, 0.12, 1.2, 9.5], "900 K": [0.0098, 0.098, 0.96, 7.9]}, "conductivity_over_relaxation_time_by_axis_1e18_per_ohm_m_s": {"a": {"300 K": [0.021, 0.21, 2.0, null], "600 K": [0.017, 0.17, 1.7, 13], "900 K": [0.013, 0.13, 1.3, 11]}, "b": {"300 K": [0.0087, 0.086, 0.83, 6.5], "600 K": [0.0072, 0.072, 0.7, 5.7], "900 K": [0.0057, 0.057, 0.56, 4.6]}, "c": {"300 K": [0.016, 0.16, 1.5, 11], "600 K": [0.013, 0.13, 1.3, 9.8], "900 K": [0.01, 0.1, 1.0, 8.4]}}, "fermi_level_above_the_conduction_band_bottom_eV": {"300 K": [-0.11, -0.05, 0.03, 0.16], "600 K": [-0.28, -0.16, -0.03, 0.14], "900 K": [-0.47, -0.3, -0.11, 0.1]}, "conductivity_mass_in_electron_masses": {"300 K": [1.9, 1.9, 1.9, 2.5], "600 K": [2.3, 2.3, 2.3, 3.0], "900 K": [2.9, 2.9, 2.9, 3.6]}, "seebeck_mass_in_electron_masses": {"300 K": [1.8, 1.8, 1.8, 1.9], "600 K": [1.9, 1.9, 1.9, 2.0], "900 K": [2.0, 2.0, 2.0, 2.1]}, "highest_power_factor_over_relaxation_time_1e10_W_per_m_K2_s": {"300 K": null, "600 K": 13, "900 K": 18}, "doping_at_that_power_factor_per_cm3": {"300 K": null, "600 K": 5e+20, "900 K": 8e+20}, "seebeck_coefficient_at_that_power_factor_microvolt_per_K": {"300 K": null, "600 K": -156, "900 K": -168}, "gap_of_these_bands_eV": 8.58}, "ground_state": {"method": "r²SCAN", "program": "dft", "energy_above_hull_meV_per_atom": 6, "magnetic_order": "none"}, "notes_on_the_results": {"notes": ["The bands are r²SCAN's, corrected by a fit to HSE06's own levels at 38 k-points. Near the edges the fit misses a point that is left out of it by about 3 meV, on average.", "The bands have a gap of 8.58 eV, against a gap of 7.11 eV in r²SCAN with spin–orbit coupling.", "Within 0.3 eV of their bottom, the conduction bands have minima at Γ (one valley) and at the zone-boundary point k = (0.5, 0, 0) (one valley, with one spin, 0.24 eV higher). Here k is in the reciprocal axes of the conventional cell. Valleys with a barrier of under 15 meV between them count as one. Where the coupling parts the spins, a valley that is named for a point may lie beside it. Where two bands cross, the interpolation can make the crossing look like a valley.", "The sums count the calculated bands' states within 1.2 eV of the band edges, with BoltzTraP2's limit on the Fermi function's argument (fd._FD_XMAX) set to 60. For the second set, our script finds the mean squared velocity at each energy in bins of 0.005 meV, on up to eight randomly shifted k-meshes.", "BoltzTraP2 interpolated the bands from 693 k-points that symmetry leaves distinct, and misses further points near the edges by about 1 meV. The crystal's lattice planes lie up to 10.6 Å apart, so each k-point near a band edge was put on a line of 16 across the zone, at right angles to those planes. As a check, the sums were repeated with lines of half as many, and with a Fourier series that is smoother from one line to the next, each time with other random shifts. That changes the given tables of Seebeck coefficients and conductivities by 5% or less, with a coefficient's size taken as at least 86 μV/K and at most 500. Any that it changes by over 5%, or doesn't give, is null, as is an axis's coefficient wherever its conductivity is. So is any mass or power factor that rests on one, or itself changes by over 10%, or whose best doping isn't settled.", "The remaining notes are on the crystal's structure and ground state.", "The crystal lies 6 meV per atom above another structure of this formula, one from the Materials Project in space group P2_1/c."]}, "run_times": {"this_property": ["r²SCAN+SOC single point with band energies, 11 runs (24 atoms, 60 k-points): from 17 s (bands at 8 k-points) to 3.2 min (bands at 108 k-points) on 16 vCPUs, summing to 17 min.", "Gaussian-process model of a hybrid's correction to the bands, 3 runs: 1 to 2 s each on 4 vCPUs (Intel Xeon), summing to 5 s.", "HSE06+SOC single point with band energies, 2 runs (24 atoms, 18 k-points, light settings): 3.3 min (bands at 12 k-points) and 6.0 min (bands at 18 k-points) on 16 vCPUs (AMD EPYC).", "BoltzTraP2, band interpolation and Boltzmann transport, 3 runs (24 atoms, 36 bands): from 98 s (382 irreducible k-points) to 3.1 min (693 irreducible k-points) on 4 vCPUs, summing to 6.8 min.", "BoltzTraP2, band interpolation and search for valleys (24 atoms, 36 bands, 159 irreducible k-points): 4 s on 4 vCPUs (AMD EPYC).", "Together these used 7.5 vCPU-hours."]}}